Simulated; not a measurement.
{"formula": "Cr2N", "space_group": "I4_1/amd", "property": "plasma frequency and Fermi velocity", "method": {"name": "r²SCAN", "program": "The DFT code and BoltzTraP2 26.3.1", "known_error": "In our tests on 28 metals, its plasma frequencies missed the measured ones by 13% in the median and were mostly too high, most of all in the magnets Fe and FeSn, at 1.7 and 2.6 times the measured."}, "notes": ["BoltzTraP2 interpolated the bands from 278 irreducible k-points. The sums over the Fermi surface are at 300 K, without spin–orbit coupling. The plasma frequency is Drude's, unscreened. All electrons are taken to have one mean free path λ, which isn't calculated. Correlations that make electrons heavier are left out.", "These are the figures of the magnetic order that is given, and can change much with that order.", "The remaining notes are on the crystal's structure and ground state.", "A non-collinear magnetic order, of which none was calculated, may be lower.", "r²SCAN can give a metal moments that are too large, or that the real one lacks, and can choose the wrong order.", "r²SCAN puts the magnetic metals Cr, Fe and Co too low in energy beside many of their compounds, so this crystal's energy above the hull may be too high."], "caution": "The crystal's structure or ground state is in some doubt; see the notes after the results.", "values": {"plasma_frequency_eV": 2.92, "rms_fermi_velocity_1e5_m_per_s": 2.5, "resistivity_times_mean_free_path_1e-16_ohm_m2": 15.4, "lowest_plasma_frequency_eV": 2.16, "highest_plasma_frequency_eV": 3.23, "resistivity_times_mean_free_path_along_best_axis_1e-16_ohm_m2": 12.8, "resistivity_times_mean_free_path_along_worst_axis_1e-16_ohm_m2": 25.9}, "structure": {"origin_choice": 2, "cell": {"a": 4.036, "c": 8.354}, "sites": [["Cr", "8e", 0, 0.25, 0.1113], ["N", "4a", 0, 0.75, 0.125]], "relaxed_in": "r²SCAN", "starting_structure": "a calculated one from the Alexandria database"}, "ground_state": {"method": "r²SCAN", "program": "dft", "energy_above_hull_meV_per_atom": 153, "magnetic_order": "antiferromagnetic"}, "notes_on_the_results": {"notes": ["The plasma frequency is 3.23 eV in the ab plane and 2.16 along c, with a root mean square of 2.92. On their own k-mesh, these sums have 0.59 states per eV and atom at the Fermi level.", "The resistivity times λ is 12.8 × 10⁻¹⁶ Ω m² in the ab plane and 25.9 along c, with a harmonic mean of 15.4.", "The remaining notes are on the crystal's structure and ground state.", "Another structure of this formula, one built by analogy with a form of Mn₂N, in space group Pbcn, lies 26 meV per atom below the crystal.", "Another structure of this formula, a measured one (COD 4311894) in space group P-31m, lies 15 meV per atom below the crystal."]}, "run_times": {"this_property": ["r²SCAN single point with band energies, 3 runs (6 atoms, 12×12×12 k-mesh, spin-polarised): from 14 s (bands at 278 k-points) to 25 s (bands at 105 k-points) on 16 vCPUs, summing to 54 s.", "BoltzTraP2, band interpolation and Boltzmann transport, 2 runs (6 atoms, 4 bands): 5 s (278 irreducible k-points) and 6 s (105 irreducible k-points) on 4 vCPUs (AMD EPYC).", "Together these used 15 vCPU-minutes."]}}